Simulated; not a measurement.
{"formula": "CaNp4O12", "space_group": "C2/m", "property": "relaxed structure and formation energy", "method": {"name": "r²SCAN+U (U = 1 eV on Np)", "program": "dft", "known_error": "On 18 oxides and halides of Np and Pu in our tests, each left out of the fit of its elements' energies, it missed measured formation enthalpies by 0.04 eV per atom on average, but, partly against estimated enthalpies, it put some halides 0.05 to 0.27 too low."}, "notes": ["A learned potential took the relaxation's first steps, and DFT finished it. No distortion of lower symmetry was looked for, except any that an order of spins or orbitals brings, so the crystal may be unstable against one.", "The values with spin–orbit coupling rest on a further run, with no atom moved and the spins started along c. All the others leave it out.", "The hull is built from a list of measured and predicted phases of these elements, in the same method. Most of those were relaxed by a learned potential and then loosely by DFT, which in a few left the potential's cell as it was.", "The energies of the metals with a U, and of O₂, F₂ and Cl₂, each have a shift that is fitted to measured formation enthalpies.", "A label such as Np1 counts that element's sites, in the structure's order.", "The formation energy is relative to fcc Ca, Np's fitted energy and O₂'s fitted energy.", "Our list of phases has no other structure of this formula, so none was compared.", "The moments on neptunium are the spins alone, without the orbital moment, which opposes the spin and is usually as large or larger. The real moments on neptunium, and their order, may be quite different, or they may vanish.", "Neptunium has no stable isotope, so this crystal is radioactive.", "The formation energy isn't corrected for spin–orbit coupling.", "In our tests on NpO₂ and PuO₂, the gap in r²SCAN+U was 0.9 to 1.4 eV too narrow (against the measured gaps in McCleskey et al., J. Appl. Phys. 113, 013515, 2013).", "With spin–orbit coupling a gap in r²SCAN+U is usually too narrow, so it needn't be nearer the real one than the gap without.", "r²SCAN+U can choose the wrong magnetic order, or give one to a crystal that really has none.", "With a U, an order of the f orbitals can distort a crystal far more than it really does."], "caution": "Some of these results are doubtful; see the notes after them.", "structure": {"cell": {"a": 11.31, "b": 8.251, "c": 8.084, "beta": 132.66}, "sites": [["Ca", "2a", 0, 0, 0], ["Np", "4e", 0.25, 0.25, 0], ["Np", "4f", 0.25, 0.25, 0.5], ["O", "4i", 0.214, 0, 0.4039], ["O", "4i", 0.2356, 0, 0.0427], ["O", "8j", 0.0246, 0.2519, 0.8361], ["O", "8j", 0.2068, 0.2115, 0.6972]], "relaxed_in": "r²SCAN+U (U = 1 eV on Np)", "before_relaxation": {"source": "a calculated one from the Alexandria database", "space_group": "I4/mmm", "cell": {"a": 8.28, "c": 8.108}, "sites": [["Ca", "2a", 0, 0, 0], ["Np", "8f", 0.25, 0.25, 0.25], ["O", "8h", 0.2878, 0.2878, 0], ["O", "16n", 0, 0.24, 0.1957]]}}, "values": {"formation_energy_eV_per_atom": -3.058, "energy_above_hull_meV_per_atom": 69, "band_gap_eV": 1.36, "gap_is_direct": false, "least_direct_gap_eV": 1.4, "density_g_per_cm3": 7.07, "volume_Å3_per_atom": 16.31, "magnetic_order": "antiferromagnetic", "kind_of_order_is_decided_in_this_method": true, "net_moment_μB_per_formula_unit": 0.0, "band_gap_with_spin_orbit_eV": 0.87, "dimensions_of_bonding": 3, "is_polar": false, "nearest_neighbours_Å": {"Np–O": 1.92, "Ca–O": 2.41}, "neighbours": {"Ca": "8 O (2 at 2.41, 2 at 2.44 and 4 at 2.58 Å) [CaO₈ cube]", "Np1": "6 O (2 at 1.92, 2 at 2.12 and 2 at 2.17 Å) [NpO₆ octahedron, uneven bonds, angles 85 to 95°]", "Np2": "6 O (2 at 1.98, 2 at 2.14 and 2 at 2.36 Å) [NpO₆ octahedron, uneven bonds, angles 79 to 101°]", "O1 and O2": "2 Np at 2.12 to 2.14 Å (148 to 154° apart) and 1 Ca at 2.41 to 2.44 Å", "O3": "2 Np at 1.92 and 2.36 Å and 1 Ca at 2.58 Å", "O4": "2 Np at 1.98 and 2.17 Å (153° apart)"}, "shortest_distances_of_other_pairs_Å": {"Ca–Np": 3.5}, "lowest_mixture_of_other_formulas": [{"formula": "Np2O5", "space_group": "C2/c", "share_of_atoms": 0.412, "formation_energy_eV_per_atom": -3.232, "structure_is_from": "the Materials Project"}, {"formula": "CaNpO4", "space_group": "P2_1/c", "share_of_atoms": 0.353, "formation_energy_eV_per_atom": -3.193, "structure_is_from": "Alexandria"}, {"formula": "NpO3", "space_group": "I4/mcm", "share_of_atoms": 0.235, "formation_energy_eV_per_atom": -2.846, "structure_is_by_analogy": true}], "energy_above_that_mixture_meV_per_atom": 69}, "notes_on_the_results": {"notes": ["The crystal's relaxation began in space group I4/mmm with 17 atoms in the primitive cell, and didn't keep that symmetry.", "Through its 8 O, Ca shares edges with 8 Np. Through its 6 O, each Np shares edges with 2 Ca, and corners with 6 Np (Np–O–Np 148 to 154°).", "Occupations of the f shells' natural orbitals, out of 1 for each spin, with U = 1 eV on Np: Np1, majority 1.00, 0.48, 0.31, 0.28, 0.17, 0.15, 0.09 and minority 0.39, 0.22, 0.20, 0.14, 0.13, 0.09, 0.00; Np2, majority 0.99, 0.98, 0.40, 0.26, 0.16, 0.09, 0.06 and minority 0.26, 0.18, 0.13, 0.08, 0.07, 0.04, 0.00. These 5f orbitals are found without spin–orbit coupling, which would mix them, so the real states are combinations of them.", "The electrons with a U may settle in several states, and this is the lowest that a search found in this cell. The orbitals with a U have less symmetry than the starting structure, and the atoms were free to follow.", "The band gap is indirect, from a point near k = (0.14, 0.63, 0.18) to the zone-boundary point k = (1, 0, 0). The least direct gap lies at the zone-boundary point k = (1, 0, 0). Here k is in the reciprocal axes of the conventional cell."]}, "run_times": {"relaxation_and_ground_state": ["The learned potential PET-OMat, first guess at the structure, which DFT may not use (17 atoms): 8 s on 4 vCPUs (AMD EPYC).", "r²SCAN+U single point, 10 runs (17 atoms): from 43 s (24 k-points, spin-polarised, light settings) to 3.4 min (32 k-points, spin-polarised) on 4 vCPUs (Intel Xeon), summing to 20 min.", "r²SCAN+U single point, 22 runs (spin-polarised): from 35 s (17 atoms, 45 k-points, light settings) to 2.8 min (17 atoms, 150 k-points) on 16 vCPUs (Intel Xeon), summing to 27 min.", "r²SCAN+U search for the lowest filling of the orbitals, 3 runs (17 atoms, spin-polarised, light settings): from 83 s (12 k-points) to 10 min (2×2×2 k-mesh) on 4 vCPUs (Intel Xeon), summing to 19 min.", "r²SCAN+U relaxation, 2 runs (17 atoms, 4×4×4 k-mesh, spin-polarised): 7.3 min (18 steps) and 7.5 min (11 steps) on 16 vCPUs (Intel Xeon).", "r²SCAN+U single point with band energies, 3 runs (17 atoms, spin-polarised): from 42 s (3×3×3 k-mesh, bands at 16 k-points) to 3.6 min (150 k-points, bands at 46 k-points) on 16 vCPUs (Intel Xeon), summing to 6.7 min.", "r²SCAN+U+SOC single point with band energies, 2 runs (17 atoms, 3×3×3 k-mesh): 4.6 min (bands at 16 k-points) and 68 min (with a search for the band edges over many further k-points) on 16 vCPUs (Intel Xeon).", "Together these used 35 vCPU-hours."]}}